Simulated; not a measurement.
{"formula": "GdInCl6", "space_group": "C2", "property": "effective masses", "method": {"name": "r²SCAN+rVV10 without spin–orbit coupling or phonons, as the bare bands' conductivity masses, averaged over each edge's carriers at 300 K", "program": "The DFT code and BoltzTraP2 26.3.1"}, "notes": ["The layers lie in the ab plane.", "A carrier's mass is the harmonic mean over directions.", "The distance to the next band is the least at one k-point, among the states within 0.1 eV of the edge.", "A density-of-states mass is that of one band with both spins which would hold as many carriers.", "Spin–orbit coupling on its heavy atoms can change the masses markedly.", "The moments are held in their order, which a real crystal may have lost at 300 K. Another order, even of nearly the same energy, can halve or double a heavy mass.", "Values are capped at 50 mₑ. A heavier mass is only rough, and the interpolation's noise can make it far too light.", "The remaining notes are on the crystal's structure and ground state.", "The gap of a halide in r²SCAN+rVV10 is typically 25 to 35% too narrow, by our tests.", "r²SCAN+rVV10 can choose the wrong magnetic order, or give one to a crystal that really has none."], "caution": "Some of these results are doubtful; see the notes after them.", "values": {"electron_mass_mₑ": 50, "electron_masses_by_direction_mₑ": {"at 18° from the normal to the bc plane": 34, "along b": "over 50", "at 18° from c": "over 50"}, "electron_mass_within_layers_mₑ": 48, "electron_density_of_states_mass_mₑ": 9.5, "effective_density_of_conduction_states_at_300_K_per_cm3": 7.3e+20, "conduction_bottom_at": "Γ", "distance_to_the_next_conduction_band_of_its_spin_eV": 0.0, "distance_to_the_conduction_bottom_of_the_other_spin_eV": 0.04, "hole_mass_mₑ": 2.7, "hole_masses_by_direction_mₑ": {"at 13° from the normal to the ab plane": 1.2, "at 13° from a": 5.7, "along b": 15}, "hole_mass_within_layers_mₑ": 7.2, "hole_density_of_states_mass_mₑ": 3.0, "effective_density_of_valence_states_at_300_K_per_cm3": 1.3e+20, "valence_top_at": "Γ", "distance_to_the_next_valence_band_of_its_spin_eV": 0.1, "distance_to_the_valence_top_of_the_other_spin_eV": 0.1}, "structure": {"cell": {"a": 6.667, "b": 11.536, "c": 6.304, "beta": 110.51}, "sites": [["Gd", "2a", 0, 0, 0], ["In", "2a", 0, 0.668, 0], ["Cl", "4c", 0.227, 0.8256, 0.2514], ["Cl", "4c", 0.2317, 0.6633, 0.7578], ["Cl", "4c", 0.2443, 0.5141, 0.2467]], "relaxed_in": "r²SCAN+rVV10", "starting_structure": "a calculated one from the Open Quantum Materials Database"}, "ground_state": {"method": "r²SCAN+rVV10", "program": "dft", "energy_above_hull_meV_per_atom": 47, "magnetic_order": "ferromagnetic", "kind_of_order_is_decided_in_this_method": false}, "notes_on_the_results": {"notes": ["Electrons, whose edge lies at Γ: 34.5 mₑ at 18° from the normal to the bc plane, 52 along b and 84 at 18° from c, with a harmonic mean of 49.9. Within the layers the mass runs from 44.9 mₑ along a to 52 along b, with a harmonic mean of 48.2, or 47.3 with the heavier counted as 50. Their density-of-states mass, that of one band with both spins which would hold as many carriers as all their valleys do, is 9.49 mₑ. At the edge's own wavevector, the next band of its spin lies 0.07 eV higher. Among the states within 0.1 eV of the edge, that vertical distance falls to zero. The other spin's edge lies about 0.04 eV higher.", "HSE06 puts a band edge in another valley, so the masses may differ from these.", "The conduction bottom is probably gadolinium's empty 4f level, as it chiefly was in 161 of the 162 similar crystals with such heavy electrons whose edges we analysed. The electrons' masses then depend strongly on where that level falls, and in one repeat a second code's was nearly three times as heavy.", "The remaining notes are on the crystal's structure and ground state.", "The magnetic order is undecided, since the lowest states are too close to rank with confidence.", "The gap depends on the order: in r²SCAN+rVV10 and on the same k-points, another state, with opposed spins and no net moment, has a gap that is 0.06 eV wider."], "on_the_method": {"known_error": "We have no test on magnets or on bands as narrow as its electrons', whose masses depend strongly on the functional, and whose real carriers often hop as small polarons."}}, "run_times": {"this_property": ["r²SCAN+rVV10 single point with band energies, 5 runs (8 atoms, 192 k-points, spin-polarised): from 15 s (bands at 78 k-points) to 61 s (bands at 320 k-points) on 16 vCPUs, summing to 3.5 min.", "BoltzTraP2, band interpolation and Boltzmann transport (8 atoms, 20 bands, 597 irreducible k-points): 13 s on 4 vCPUs (AMD EPYC).", "Together these used 57 vCPU-minutes."]}}